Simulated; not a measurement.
{"formula": "Nb2RhIr9", "space_group": "P4/mmm", "property": "Bader charges", "method": {"name": "r²SCAN, with Bader's analysis of the density", "program": "our DFT code", "known_error": "In our tests on over 100 crystals, our DFT code's and VASP's mean charges of an element differed by 0.01 e in the median, and by about 0.3 e at most, in perchlorates, where our DFT code's match a calculation with all the electrons."}, "notes": ["Sites are numbered by element in the order of the structure's list, and are given only where an element's atoms differ by 0.05 e or more.", "A Bader charge is not an oxidation state: in a salt it's usually smaller, and in an alloy it also counts how the atoms share the space.", "Our own script averages the atoms' charges, and gives any maximum of the density on a bond between two like atoms of a non-metal or metalloid to those atoms.", "Electrons between the atoms, as in an electride, count as an atom's unless the density has a maximum there.", "The values leave out spin–orbit coupling."], "values": {"mean_charges_e": {"Nb": 1.66, "Rh": 0.15, "Ir": -0.39}, "charges_of_unlike_sites_e": {"Ir1": -0.13, "Ir2": -0.53, "Ir3": -0.51, "Ir4": -0.32}, "mean_basin_volumes_Å3": {"Nb": 10.9, "Rh": 13.0, "Ir": 15.6}}, "structure": {"cell": {"a": 3.879, "c": 11.647}, "sites": [["Nb", "2g", 0, 0, 0.3304], ["Rh", "1a", 0, 0, 0], ["Ir", "1c", 0.5, 0.5, 0], ["Ir", "2e", 0, 0.5, 0.5], ["Ir", "2h", 0.5, 0.5, 0.3331], ["Ir", "4i", 0, 0.5, 0.1655]], "relaxed_in": "r²SCAN", "starting_structure": "a calculated one from the Alexandria database"}, "ground_state": {"method": "r²SCAN", "program": "our DFT code", "energy_above_hull_meV_per_atom": 42, "magnetic_order": "none"}, "run_times": {"this_property": ["Our DFT code, r²SCAN single point with Bader charges (12 atoms, 486 k-points): 25 s on 4 vCPUs (AMD EPYC)."]}}